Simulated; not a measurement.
{"step": "HCOOH* → COOH* + H*", "covered_by": "(Cp)*, 3 in the cell, or 1.7 a nm²", "abbreviations": {"Cp": "cyclopentadienyl, C5H5"}, "face": "Rh(211)", "about": "Part of a network of reactions for the thermal atomic layer deposition of Rh on itself. The slab was cut from the crystal at rev-vdW-DF2's lattice (a = 3.811 Å), and is 8.4 Å thick, with its lowest 50% of atoms held. It has (111) terraces three atoms wide, between (100) steps. In rev-vdW-DF2's tests of this slab with Cl, CO and an adatom, a finer k-mesh than the energies' moved an energy of adsorption by up to 0.02 eV (1.3%), a wider cell (where the site was the same) by 0.006 eV (0.4%), and more held layers by 0.03 eV (1.7%), where the percentages are of those energies' mean size. The clean slab has no moment in rev-vdW-DF2, but r²SCAN+rVV10 has a magnetic state that is 2 meV an atom lower, which isn't used.", "method": "Plane-wave PAW DFT in our DFT code. rev-vdW-DF2 made the structures and vibrations, from starts that learned potentials proposed, and r²SCAN+rVV10, optB88-vdW and RPBE are single points on those structures. optB88-vdW is close kin to rev-vdW-DF2, so their agreement shows little. RPBE has no dispersion, so it binds large fragments too weakly, to the slab and to each other. A star marks what is adsorbed. Energies are electronic, with no zero-point energy unless they say so. PET-MAD ran with D3 dispersion. The slab is Rh120, with its lowest 60 atoms held, in a cell of 1.78 nm² by 25 Å, with a dipole correction. Its k-mesh is 2×2 shifted for structures and 2×2 shifted for energies, which are extrapolated from a Gaussian smearing of 0.2 eV. Each energy had a search for lower electronic states. rev-vdW-DF2's also tested for a magnet, and the other methods have spin only where it found one. In a bond or a structure the slab's atoms are marked (s) and the layer's (l), and z is from the slab's highest atom under the layer alone. Atoms count as bonded within 1.22 times the sum of their covalent radii plus 0.1 Å, and hollows of different stacking aren't told apart. Wavenumbers are with the slab held still, so by the reduced mass the stretch of a bond to one of its atoms is too low, by up to about half where that atom is much the lighter. The layer is held still too, so the stretch of a heavy atom's bond to one of its light atoms can be several times too low. The layer's copies are spectators, and whatever the equation names is added to them. Every structure has that same count, which stay whole on the slab but are arranged anew, and its energy is taken against the layer alone, as its own search arranged it, which needn't be the lowest way. What is added can squeeze the spectators into the rest of a small cell, which can cost more than on a wide face at this coverage. Only a metal atom that is added, bare or in a complex, may bond to spectators, and not if one of its ligands is their like. Any other bond to one counts as another species, and so as another step. Whether such a layer would form, or last at a process's temperature, isn't tested here. Each reactant and product is at its lowest found, in a cell of its own with the whole layer.", "the_layer_alone_in_rev-vdW-DF2": {"copies_by_their_bonds": {"C to 1 Rh (×5)": 3}}, "search": "The learned potential PET-MAD began 18 scans and 40 guesses with the bonds half made, tried tops in 64 further arrangements of the spectators, and refined the lowest. DFT tried 3 of its lowest paths, and a lower one may exist. Moves between sites, of the spectators too, are taken to be faster than the step.", "known_errors": ["Against 15 barriers of small molecules on Ru, Rh, Ir and NiAl, derived from measurements (three are those of functionals that match molecular beams, one of them RPBE), the mean absolute error was 0.41 eV (46% of the mean size) in rev-vdW-DF2, 0.50 (55%) in r²SCAN+rVV10, 0.35 (39%) in optB88-vdW and 0.16 (18%) in RPBE. On average rev-vdW-DF2 put the 7 from the gas 0.56 eV (77%) too low, the 5 splittings on the surface 0.29 eV (31%) too low and the 3 recombinations 0.28 eV (22%) too high. In rev-vdW-DF2, 29 differences between them of over 0.2 eV (0.87 on average) were 58% off, and 86% had the right sign. So rev-vdW-DF2 missed our pass mark (0.2 eV and 25%, with differences under 50% off and 85% right in sign). RPBE met it. Trends between faces are barely tested. No measured case had a halogen, a precursor or a large ligand, or was on Mo or a silicide.", "That check is of clean faces. Among spectators only two values were checked, water's binding among O on Ru and CO's barrier to burning among O on Rh (with 0.44 of a layer, against the measured 0.5), and the mean absolute error was 0.18 eV (20% of the mean size) in rev-vdW-DF2, 0.33 (37%) in r²SCAN+rVV10, 0.18 (21%) in optB88-vdW and 0.27 (30%) in RPBE. These are too few for a pass.", "A lower arrangement may exist. A fragment that is no step's reactant has seldom had such a start.", "Of 161 random states and tops on covered faces, a search twice as long from another seed found one lower by over 0.1 eV for 29 (18%), by 1.12 eV at most, and only a higher one for 25. It found one for 1 of the 2 that had none.", "In 14 random cases with no spin in the narrower cells, VASP's r²SCAN+rVV10 gave the saddles' heights over their two ends within 0.008 eV of this program's on average (1.0% of their mean size), and 0.04 eV at worst."], "outcome": "The top is a saddle that was converged on DFT's forces, with a negative curvature along its mode. DFT relaxations from its two sides gave the structures before and after it. Those could stop at 0.05 eV/Å, so either may be a shelf and no true minimum. The saddle's mode hardly changes the reacting C–H distance, so it's mainly another motion, such as a turn, a slide or an approach to the slab.", "top_above_the_reactants_eV": {"covered": {"rev-vdW-DF2": 0.43, "r²SCAN+rVV10": 0.34, "optB88-vdW": 0.52, "RPBE": 0.73, "range": "0.39 eV, 77% of their mean size (0.18 eV without RPBE)"}, "clean": {"rev-vdW-DF2": 0.16, "r²SCAN+rVV10": 0.08, "optB88-vdW": 0.23, "RPBE": 0.25}}, "top_above_the_free_molecule_eV": {"covered": {"rev-vdW-DF2": -0.55, "r²SCAN+rVV10": -0.84, "optB88-vdW": -0.52, "RPBE": 0.56, "range": "1.40 eV, 227% of their mean size (0.32 eV without RPBE)", "signs": "differ, but only by RPBE's"}, "clean": {"rev-vdW-DF2": -0.84, "r²SCAN+rVV10": -1.11, "optB88-vdW": -0.8, "RPBE": -0.13}}, "top_above_the_products_eV": {"covered": {"rev-vdW-DF2": 1.15, "r²SCAN+rVV10": 1.18, "optB88-vdW": 1.17, "RPBE": 1.51, "range": "0.36 eV, 29% of their mean size (0.03 eV without RPBE)"}, "clean": {"rev-vdW-DF2": 0.72, "r²SCAN+rVV10": 0.77, "optB88-vdW": 0.74, "RPBE": 0.74}}, "reaction_energy_eV": {"covered": {"rev-vdW-DF2": -0.71, "r²SCAN+rVV10": -0.84, "optB88-vdW": -0.65, "RPBE": -0.78, "range": "0.19 eV, 26% of their mean size (0.19 eV without RPBE)", "signs": "agree"}, "clean": {"rev-vdW-DF2": -0.56, "r²SCAN+rVV10": -0.69, "optB88-vdW": -0.51, "RPBE": -0.49}}, "rise_of_the_top_from_the_clean_face_eV": {"rev-vdW-DF2": 0.29, "r²SCAN+rVV10": 0.27, "optB88-vdW": 0.28, "RPBE": 0.69, "range": "0.42 eV, 110% of their mean size (0.02 eV without RPBE)", "signs": "agree"}, "rates": {"about": "By transition-state theory, at kT/h over the highest in free energy of the top and the two sides, with no tunnelling, diffusion or count of equivalent paths. Where two fragments meet, a constant is per site, and is to be multiplied by both coverages. The adsorbate's atoms vibrate harmonically on a rigid slab, with imaginary modes and those under 50 cm⁻¹ raised to that, which understates the entropy of what is loosely bound. They leave out the layer's own vibrations and the entropy of its arrangements.", "°C": [200, 300, 400], "forward": {"rev-vdW-DF2_zero_point_change_to_the_top_eV": -0.03, "rev-vdW-DF2_prefactor_over_the_top_at_300_°C_per_s": "1.4e+12", "log10_rate_constant_per_s": {"rev-vdW-DF2": [7.9, 8.6, 9.2], "r²SCAN+rVV10": [8.9, 9.5, 9.9], "optB88-vdW": [7.0, 7.9, 8.6], "RPBE": [4.7, 6.0, 7.0], "range": [4.2, 3.5, 2.9], "range_without_RPBE": [1.9, 1.6, 1.3]}}, "backward": {"rev-vdW-DF2_zero_point_change_to_the_top_eV": 0.07, "rev-vdW-DF2_prefactor_over_the_top_at_300_°C_per_s": "3.0e+12", "log10_rate_constant_per_s": {"rev-vdW-DF2": [-0.5, 1.7, 3.3], "r²SCAN+rVV10": [-0.9, 1.5, 3.1], "optB88-vdW": [-0.8, 1.5, 3.2], "RPBE": [-4.4, -1.5, 0.6], "range": [3.9, 3.2, 2.7], "range_without_RPBE": [0.4, 0.2, 0.2]}}, "from_the_gas": {"about": "Of an ideal gas that is trapped at every collision, and then either leaves or takes this step, on 15 sites a nm². It assumes a free way to where the path begins, which may be a ready hole in the layer, so the real chance may be orders of magnitude lower.", "collisions_per_site_and_s_at_10_Pa": [12000.0, 11000.0, 10000.0], "log10_chance_per_collision_if_the_way_in_is_free": {"rev-vdW-DF2": [0.0, -0.1, -0.4], "r²SCAN+rVV10": [0.0, 0.0, 0.0], "optB88-vdW": [0.0, -0.2, -0.5], "RPBE": [-10.4, -9.2, -8.4], "range": [10.4, 9.2, 8.4], "range_without_RPBE": [0.0, 0.2, 0.5]}}}, "in_rev-vdW-DF2": {"apart": {"HCOOH*": "O to 1 Rh", "H*": "H to 2 Rh", "COOH*": "O to 1 Rh; C to 1 Rh"}, "along_the_path": {"before": {"eV_against_the_top_on_the_structures_mesh": -0.02, "parting_C2–H3_Å": 1.11, "bonded": "O to 1 Rh; C to 1 Rh"}, "top": {"eV_against_the_top_on_the_structures_mesh": 0.0, "parting_C2–H3_Å": 1.13, "bonded": "O to 1 Rh; C to 1 Rh"}, "after": {"eV_against_the_top_on_the_structures_mesh": -0.88, "parting_C2–H3_Å": 2.52, "bonded": "O to 1 Rh; C to 2 Rh; H to 2 Rh"}}, "at_the_top": {"bonds_to_the_slab_Å": {"O1–Rh(s)": [2.14], "C2–Rh(s)": [2.16]}, "own_bonds_Å": {"O1–C2": 1.28, "C2–H3": 1.13, "C2–O4": 1.37, "O4–H5": 0.99}, "bader_charge_e": -0.31, "bader_charges_e": {"O1": -1.06, "C2": 1.23, "H3": 0.03, "O4": -1.07, "H5": 0.55}, "work_function_eV": {"the_layer_alone": 4.18, "with_it": 4.35}, "wavenumbers_cm-1": "37i 73 115 164 269 341 445 584 810 1073 1172 1233 1444 2633 3378", "to_the_nearest_spectators_Å": ["O1–H(l) 2.50", "O1–H(l) 2.70", "O4–H(l) 3.50"], "structure_Å": "O1 0.00 0.00 2.14; C2 1.12 -0.52 1.82; H3 1.27 -1.63 1.87; O4 2.26 0.20 2.03; H5 2.99 -0.18 1.48; Rh(s) 0.09 0.05 0.01; H(l) -1.93 1.59 2.06; H(l) -2.05 -1.71 1.73; H(l) 4.49 2.91 2.09"}}, "notes": ["Some of the clean face's values are from a cell of another width."], "doubts": ["The barrier to getting through the layer from the gas has no estimate here, and may be what limits this step."], "run_times": ["a search for a fragment's layers with the learned potential PET-MAD (220 atoms): 8,551 s on 16 vCPUs (AMD EPYC).", "anneals by molecular dynamics, and relaxations with a learned potential, and not DFT (150 atoms): 144 s on one shared H100.", "relaxations with a learned potential, and not DFT (150 atoms): 2 s on one shared H100.", "rev-vdW-DF2 relaxation of a slab in our DFT code, 5 runs (150 atoms): 359 to 1,028 s each on 16 vCPUs (AMD EPYC, Intel Xeon).", "rev-vdW-DF2 single point on a slab in our DFT code, with a search for lower electronic states, 4 runs (150 to 155 atoms): 117 to 806 s each on 16 vCPUs (AMD EPYC, Intel Xeon).", "a search for a fragment's poses with the learned potential PET-MAD (125 atoms): 779 s on 16 vCPUs (AMD EPYC).", "a search for a step's saddles with the learned potential PET-MAD, 2 runs (125 to 155 atoms): 2,108 to 3,705 s each on 16 vCPUs (AMD EPYC, Intel Xeon).", "a search for a fragment's poses among spectators with the learned potential PET-MAD (155 atoms): 461 s on 16 vCPUs (AMD EPYC).", "rev-vdW-DF2 search for a saddle and its ends in our DFT code, with the learned potential PET-MAD choosing the steps (155 atoms): 2,490 s on 16 vCPUs (AMD EPYC).", "r²SCAN+rVV10 single point on a slab in our DFT code, with a search for lower electronic states, 2 runs (150 to 155 atoms): 311 to 335 s each on 16 vCPUs (AMD EPYC).", "optB88-vdW single point on a slab in our DFT code, with a search for lower electronic states, 2 runs (150 to 155 atoms): 198 to 277 s each on 16 vCPUs (Intel Xeon).", "RPBE single point on a slab in our DFT code, with a search for lower electronic states, 2 runs (150 to 155 atoms): 78 to 120 s each on 16 vCPUs (AMD EPYC).", "rev-vdW-DF2 force constants of an adsorbate by finite differences in our DFT code (155 atoms): 5,488 s on 16 vCPUs (Intel Xeon)."]}